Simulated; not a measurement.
{"formula": "Mg2ZnSe2S", "space_group": "Cmc2_1", "property": "point defect", "of": {"defect": "Li on Mg's site"}, "method": {"name": "r²SCAN supercell at one k-point, searched from several starting structures in PBEsol, corrected for its size, and set against HSE06's band edges", "program": "VASP 6.6.1, with our DFT code for the band edges and the permittivity, and pydefect 0.10.1 for the correction", "known_error": "Twenty-four acceptors' levels were 0.26 eV from measured ones on average, and mostly too deep, and localised holes were up to 0.8 eV too deep; formation energies were 0.5 eV off for Schottky and Frenkel pairs, nearly all in halides, and a like calculation of neutral oxygen vacancies was 0.8 eV off."}, "notes": ["Charges from +3 to −1 were calculated, in a supercell of 48 atoms whose images lie 9.6 Å apart. There, at one mean-value k-point, away from Γ, VASP relaxed 16 defect structures with PBEsol, and then, with r²SCAN, the best at each charge that the defect held. A relaxation stops, often at its first step in the second functional, once it is predicted to gain under 4 meV more in the first or 8 meV in the second, and that gain is counted. One that runs out of steps may have up to 50 meV left. The size correction (after Kumagai and Oba) uses a static permittivity of 7.2 to 7.8 by axis.", "The remaining notes are on the crystal's structure and ground state.", "The gap in r²SCAN is typically 20 to 30% too narrow, by our tests."], "caution": "Some of these results are doubtful; see the notes after them.", "values": {"host_band_gap_eV": 3.53, "stable_charges": [0, -1], "further_charges_may_be_stable": true, "transition_levels": [{"charges": "0/-1", "above_valence_band_eV": 0.94, "below_conduction_band_eV": 2.59, "kind": "hole localised at the defect"}], "formation_energy_with_fermi_level_at_valence_band_top_eV": {"+1": 1.91, "0": 0.97, "-1": 1.91}, "formation_energy_with_fermi_level_in_mid_gap_eV": 0.14, "growth_for_these_energies": {"favours_the_defect": "most", "chemical_potentials_from_elements_at_0_K_eV": {"Li": -2.13, "Mg": -2.91}, "in_equilibrium_with": ["the phases into which the crystal would decompose, in its place", "solid MgSe from the Materials Project", "solid Li₂Se from the Materials Project", "solid MgSe₂ from the Materials Project"]}, "unpaired_electrons": {"0": 1, "-1": 0}, "capture_of_a_carrier": {"charge_before": 0, "captures": "electron", "zero_phonon_line_eV": 2.59, "relaxation_energy_eV": 0.65, "mean_phonon_energy_meV": 27, "huang_rhys_factor": 24.6, "classical_barrier_to_nonradiative_capture_eV": 1.44, "emission_peak_if_radiative_eV": 1.94, "emission_width_at_300_K_eV": 0.45}}, "structure": {"cell": {"a": 12.335, "b": 7.063, "c": 6.575}, "sites": [["Mg", "8b", 0.1598, 0.1744, 0], ["Zn", "4a", 0, 0.3483, 0.4813], ["Se", "8b", 0.1596, 0.1752, 0.6086], ["S", "4a", 0, 0.3472, 0.1233]], "relaxed_in": "r²SCAN", "starting_structure": "a calculated one from the Alexandria database"}, "ground_state": {"method": "r²SCAN", "program": "our DFT code", "energy_above_hull_meV_per_atom": 30, "magnetic_order": "none"}, "notes_on_the_results": {"notes": ["Aligned by the mean electrostatic potential, HSE06's valence-band top lies 0.38 eV below r²SCAN's, and its conduction-band bottom 0.04 eV above r²SCAN's, whose gap is 3.12 eV with the supercell's settings. Unless it is said below, a deep level stays put while those edges move, so its depth changes by that edge's shift.", "At the level (0/−1) the hole is localised on a single Se (one with 1 Li, 2 Mg and 1 Zn neighbours). Its energy is taken from the orbital that it empties, in the distorted cell with that orbital filled, since r²SCAN would spread it out, and moves with the valence-band top from r²SCAN to HSE06. It isn't known whether the defect can turn positive, since no starting structure put a second hole into the first one's distortion.", "At a charge of −1, it has 1 S at 2.40 Å and 3 Se at 2.54 Å, where Mg had 1 S at 2.46 Å and 3 Se at 2.57 Å. At a charge of 0 the defect has the localised hole. 68% of its orbital is on one Se. The Se's bond to Zn, of 2.43 Å, lengthens by 0.08 Å, its 2 bonds to Mg, of 2.53 Å, lengthen by 0.08 Å, and its bond to Li, of 2.54 Å, lengthens by 0.62 Å. The Se moves 0.36 Å relative to those neighbours.", "These energies put the crystal 30 meV per atom above its competing phases of other formulas, so it is taken as level with them, which narrows the chemical potentials' range or fixes them.", "At a charge of 0 the defect can capture an electron from the conduction-band bottom, which frees 2.59 eV. The atoms then move, by 3.5 amu^½ Å in mass-weighted distance, and give 0.65 eV to phonons, so the emission peaks at 1.94 eV. Of that relaxation, 0.14 eV is the correction for the cell's size, mostly for the ions' polarisation beyond it. The motion and its forces are only those within the cell. By the forces that set off that motion, the phonons' mean energy is 27 meV, and so the Huang–Rhys factor is 25. That makes the band 0.31 eV wide at half its height in the cold, and 0.45 eV at 300 K. The two states' parabolas cross 1.4 eV up, which is the classical barrier to capture without light. Any error in HSE06's gap passes into these energies. Stiff modes rule the phonons' mean energy, so the Huang–Rhys factor is a lower bound. In our tests in GaN, this method's emission peaks were 0.15 to 0.9 eV too low.", "With the Fermi level less than 1.62 eV below the conduction-band bottom its energy is below zero, so it would form until it had pushed the Fermi level back.", "Only the nearest neighbours are listed, so longer bonds may be left out. HSE06 often makes so wide a gap too narrow, by a few tenths of an eV or, in the widest, by over 2 eV, so levels may lie further from one edge or both than is given, and one just inside the true gap may be missed. The edges' error also passes into the formation energies of charged states, and of those with a shallow or localised carrier."]}, "run_times": {"this_property": ["Our DFT code, r²SCAN single point (12 atoms, 36 k-points): 10 s on 4 vCPUs (AMD EPYC).", "Our DFT code, HSE06 single point (12 atoms, 3×3×3 k-mesh): 38 s on 16 vCPUs (AMD EPYC).", "Our DFT code, r²SCAN single point with band energies (12 atoms, 64 k-points, bands at 4 k-points): 14 s on 4 vCPUs (AMD EPYC).", "Our DFT code, r²SCAN DFPT Γ-point phonons, permittivity and Born charges with their ground state (12 atoms, 36 k-points, further k-points of its own for the field's response): 40 s on 16 vCPUs (AMD EPYC).", "pydefect, finite-size charge corrections, 25 runs: 2 to 5 s each on 4 vCPUs (AMD EPYC), summing to 78 s.", "Its runs, timed or not, include those on the perfect crystal, and any on an element, but not those behind its hull of competing phases."]}}